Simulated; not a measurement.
{"formula": "Sr2Ca2Bi2Cu3O10", "space_group": "I4/mmm", "property": "relaxed structure and formation energy", "method": {"name": "r²SCAN", "program": "dft", "known_error": "On layered and molecular crystals in our tests, it missed measured formation enthalpies by 0.09 eV per atom on average, and without dispersion forces made volumes 4% too large. Its competing phases and elements may have used any of our builds. Put on one zero, their energies agreed within 0.13 meV per atom in nine of ten, but about one magnetic run in fifty ended in another state."}, "notes": ["The values with spin–orbit coupling rest on a further run, with no atom moved and the spins started along c. All the others leave it out. In our tests on four compounds of Pb, formation energies lay 0.12 eV per atom below measured enthalpies on average without the coupling, and 0.03 below with it.", "The hull is built from a list of measured and predicted phases of these elements, in the same method. Most of those were relaxed by a learned potential and then loosely by DFT, which in a few left the potential's cell as it was.", "In our tests the cohesive energies of 22 transition metals missed by 0.4 eV per atom on average, and a compound carries its elements' errors in proportion.", "Without spin–orbit coupling, which lowers free atoms of Tl, Pb, Bi and Po, the cohesive energy is too high.", "The states at the Fermi level are averaged over about 0.1 eV.", "A label such as Cu1 counts that element's sites, in the structure's order.", "Our list of phases has no other structure of this formula, so none was compared.", "The relaxed crystal is itself among the listed phases, one from the Materials Project.", "r²SCAN binds monovalent Cu in oxides too weakly against divalent Cu and the metal, by about 0.1 eV for each Cu atom in our test against measurement. So it makes Cu₂O unstable against CuO and Cu, though the real one is stable.", "Without a U, r²SCAN can turn an insulating oxide or halide with moments into a metal.", "r²SCAN can give a metal moments that are too large, or that the real one lacks, and can choose the wrong order."], "structure": {"cell": {"a": 3.747, "c": 37.525}, "sites": [["Sr", "4e", 0, 0, 0.3673], ["Ca", "4e", 0, 0, 0.4571], ["Bi", "4e", 0, 0, 0.2075], ["Cu", "2a", 0, 0, 0], ["Cu", "4e", 0, 0, 0.0838], ["O", "4c", 0, 0.5, 0], ["O", "4e", 0, 0, 0.1535], ["O", "4e", 0, 0, 0.2945], ["O", "8g", 0, 0.5, 0.0846]], "relaxed_in": "r²SCAN", "before_relaxation": {"source": "a calculated one from the Materials Project", "space_group": "I4/mmm", "cell": {"a": 3.779, "c": 37.635}, "sites": [["Sr", "4e", 0, 0, 0.3655], ["Ca", "4e", 0, 0, 0.4566], ["Bi", "4e", 0, 0, 0.2111], ["Cu", "2a", 0, 0, 0], ["Cu", "4e", 0, 0, 0.0849], ["O", "4c", 0, 0.5, 0], ["O", "4e", 0, 0, 0.156], ["O", "4e", 0, 0, 0.289], ["O", "8g", 0, 0.5, 0.0861]]}}, "values": {"formation_energy_eV_per_atom": -1.858, "energy_above_hull_meV_per_atom": 81, "cohesive_energy_eV_per_atom": 4.62, "band_gap_eV": 0.0, "states_at_fermi_level_per_eV_per_atom": 0.11, "unenhanced_sommerfeld_coefficient_mJ_per_K2_per_mol_of_atoms": 0.26, "density_g_per_cm3": 6.46, "volume_Å3_per_atom": 13.86, "magnetic_order": "antiferromagnetic", "kind_of_order_is_decided_in_this_method": true, "net_moment_μB_per_formula_unit": 0.0, "formation_energy_with_spin_orbit_eV_per_atom": -1.825, "band_gap_with_spin_orbit_eV": 0.0, "states_at_fermi_level_with_spin_orbit_per_eV_per_atom": 0.11, "dimensions_of_bonding": 2, "is_polar": false, "nearest_neighbours_Å": {"Cu–O": 1.87, "Bi–O": 2.03, "Ca–O": 2.44, "Sr–O": 2.6}, "neighbours": {"Sr": "9 O (4 at 2.60, 1 at 2.73 and 4 at 2.76 Å)", "Ca": "8 O (4 at 2.44 and 4 at 2.47 Å) [CaO₈ cube]", "Bi": "5 O (1 at 2.03 and 4 at 2.65 Å)", "Cu1": "4 O at 1.87 Å [CuO₄ square]", "Cu2": "5 O (4 at 1.87 and 1 at 2.62 Å) [CuO₄ square]", "O1": "2 Cu at 1.87 Å (180° apart) and 4 Ca at 2.47 Å", "O2": "1 Bi at 2.03 Å, 1 Cu at 2.62 Å and 4 Sr at 2.76 Å", "O3": "4 Bi at 2.65 Å and 1 Sr at 2.73 Å", "O4": "2 Cu at 1.87 Å (178° apart), 2 Ca at 2.44 Å and 2 Sr at 2.60 Å"}, "shortest_distances_of_other_pairs_Å": {"Ca–Cu": 3.06, "Cu–Cu": 3.14, "Ca–Ca": 3.22, "Sr–Cu": 3.22, "Sr–Ca": 3.37, "Sr–Sr": 3.75, "Bi–Bi": 3.75, "Sr–Bi": 3.86}, "lowest_mixture_of_other_formulas": [{"formula": "Sr2Bi2O5", "space_group": "Pnma", "share_of_atoms": 0.474, "formation_energy_eV_per_atom": -2.13, "structure_is_from": "the Materials Project"}, {"formula": "CaCu3O4", "space_group": "Pm-3n", "share_of_atoms": 0.337, "formation_energy_eV_per_atom": -1.402, "structure_is_from": "the Materials Project"}, {"formula": "Ca2CuO3", "space_group": "Immm", "share_of_atoms": 0.19, "formation_energy_eV_per_atom": -2.418, "structure_is_from": "the Materials Project"}], "energy_above_that_mixture_meV_per_atom": 81}, "measured": ["Measured: density 6500 kg/m³ (Bi2223).", "Measured: density 6500 kg/m³, or 6.5 g/cm³ (Bi2223)."], "notes_on_the_results": {"notes": ["DFT reaches this structure both by itself and after a learned potential has taken the relaxation's first steps. No distortion of lower symmetry was looked for, except any that an order of spins or orbitals brings, so the crystal may be unstable against one.", "Through its 9 O, Sr shares faces with 4 Sr, 1 Ca and 4 Cu, edges with 4 Bi, and corners with 4 Sr and 4 Ca. Through its 8 O, Ca shares faces with 1 Sr and 1 Ca, edges with 4 Ca and 8 Cu, and corners with 4 Sr and 4 Ca. Through its 5 O, Bi shares edges with 4 Sr and 4 Bi, and corners with 4 Bi (Bi–O–Bi 177°) and 1 Cu. Through its 4 O, Cu1 shares edges with 8 Ca, and corners with 4 Cu (Cu–O–Cu 180°). Through its 5 O, Cu2 shares faces with 4 Sr, edges with 4 Ca, and corners with 1 Bi and 4 Cu (Cu–O–Cu 178°).", "The strongest bonds, judged by their lengths, form layers, and the shortest contact between those is Bi–O at 3.26 Å.", "The formation energy is relative to fcc Sr (ferromagnetic in r²SCAN, unlike the real metal; the moments lower that metal by about 8 meV per Sr atom), fcc Ca, rhombohedral Bi, fcc Cu and O₂ molecules.", "Its electrons could fill whole bands, but these overlap the next by at least 0.72 eV."]}, "run_times": {"relaxation_and_ground_state": ["The learned potential PET-MAD, first guess at the structure, which DFT may not use (19 atoms): 16 s on 4 vCPUs (Intel Xeon).", "r²SCAN single point, 8 runs (19 atoms): from 31 s (49 k-points, spin-polarised) to 69 s (121 k-points, spin-polarised, light settings) on 4 vCPUs (Intel Xeon), summing to 6.3 min.", "r²SCAN single point, 6 runs (38 atoms, 100 k-points, spin-polarised, light settings): 14 to 54 s each on 16 vCPUs, summing to 3.3 min.", "r²SCAN relaxation, 9 runs: from 9 s (19 atoms, 49 k-points, spin-polarised, 6 steps) to 2.5 min (38 atoms, 168 k-points, spin-polarised, 6 steps) on 16 vCPUs, summing to 6.0 min.", "r²SCAN single point with band energies (38 atoms, 168 k-points, bands at 101 k-points, spin-polarised): 2.9 min on 16 vCPUs (Intel Xeon).", "r²SCAN single point with density of states (38 atoms, 60 k-points, 480-point k-mesh for the density of states, spin-polarised): 2.1 min on 16 vCPUs (Intel Xeon).", "r²SCAN+SOC single point with density of states (38 atoms, 60 k-points, 480-point k-mesh for the density of states): 7.8 min on 16 vCPUs (Intel Xeon).", "Together these used 6.3 vCPU-hours."]}}